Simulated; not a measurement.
{"formula": "Na2Ag3Br8", "space_group": "C2/m", "property": "orbital make-up of the electronic states", "method": {"name": "r²SCAN+rVV10, with Löwdin's projections of the states", "program": "our DFT code", "known_error": "In our tests on 61 crystals, our DFT code and VASP agreed within 0.05 eV on a centre and 1 point on a share nine times in ten, but another choice of orbitals often changes a share by 10 to 60% of itself, and typically moves a centre by 0.1 eV, or by 0.3 for an early metal's d and 0.7 for a metal's p."}, "notes": ["Our DFT code projects the states on free atoms' orbitals, made orthogonal by Löwdin's method, and our own script averages over energy, so counts and shares are approximate.", "The remaining notes are on the crystal's structure and ground state.", "Without a U, r²SCAN+rVV10 can turn an insulating oxide or halide with moments into a metal.", "r²SCAN+rVV10 can give a metal moments that are too large, or that the real one lacks, and can choose the wrong order."], "caution": "The crystal's structure or ground state is in some doubt; see the notes after the results.", "values": {"filled_shells": null, "shares_at_the_fermi_level_percent": null}, "structure": {"cell": {"a": 14.009, "b": 7.459, "c": 7.399, "beta": 105.53}, "sites": [["Na", "4i", 0.2604, 0, 0.827], ["Ag", "2a", 0, 0, 0], ["Ag", "4h", 0, 0.2546, 0.5], ["Br", "4i", 0.1208, 0, 0.4448], ["Br", "4i", 0.3703, 0, 0.5268], ["Br", "8j", 0.1105, 0.2424, 0.9203]], "relaxed_in": "r²SCAN+rVV10", "starting_structure": "a calculated one from the Alexandria database"}, "ground_state": {"method": "r²SCAN+rVV10", "program": "our DFT code", "energy_above_hull_meV_per_atom": 54, "magnetic_order": "ferromagnetic", "kind_of_order_is_decided_in_this_method": false}, "notes_on_the_results": {"notes": ["A run for this analysis departs from the ground state's: a moment differs by 0.15 μB. So one of the two isn't converged, or they are in different states. For that reason its figures, which follow, don't count as the crystal's values. Filled states per atom, of the shells that this analysis covers, with their centre, and in brackets their mean energies around the 10% and the 90% mark: Ag 4d, 9.6 electrons at −3.51 eV (−4.69 to −1.56); Br 4p, 5.5 electrons at −2.29 eV (−4.38 to −0.82). Energies are from the Fermi level, and states are counted down to −12 eV, or −17 for Br 4p. A shell may have gaps between its marks, and a little weight in a distant band can pull either one far out.", "A run for this analysis departs from the ground state's: a moment differs by 0.15 μB. So one of the two isn't converged, or they are in different states. For that reason its figures, which follow, don't count as the crystal's values. States at the Fermi level, per eV and per atom of each element: Ag 4d 0.621 and Br 4p 0.653. So the states there are 26% Ag 4d, 73% Br 4p and 1% in other orbitals. All the states, of both spins, per eV and atom: 0.553 at the Fermi level. Below it they average 0.476 over 0.3 eV and 0.865 over 1.5 eV, and above it 0.543 and 0.154. Within 1.5 eV of the Fermi level, and averaged over about 0.1 eV, that density is highest (1.57) at −1.25 eV. It is lowest (0.000) at the upper end of that range.", "The remaining notes are on the crystal's structure and ground state.", "The magnetic order is undecided, since the lowest states are too close to rank with confidence."]}, "run_times": {"this_property": ["Our DFT code, r²SCAN+rVV10 single point with density of states, 2 runs (13 atoms, 900-point k-mesh for the density of states, spin-polarised): 2.0 min (8×8×8 k-mesh) and 4.1 min (180 k-points) on 16 vCPUs."]}}